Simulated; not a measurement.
{"material": "amorphous Zr₀.₆Al₀.₄O₁.₈ on monolayer MoS₂", "family": "amorphous insulators on monolayer channels", "design": {"channel": "MoS2", "host": "Zr", "guest": "Al", "share": 0.4, "nitrogen": 0}, "what": "one cell of amorphous Zr₀.₆Al₀.₄O₁.₈", "formula": "Al16Zr24O72", "method": "Quenched from the melt with the learned potential PET-MAD, which also gave the vibrations, and relaxed with its cell in r²SCAN (our DFT code). The gap with vibrations is from one snapshot, so its difference from the gap at rest is noisy. A gap is at Γ. It passes over one filled level for every 20 anions, and up to as many empty ones that are spread over fewer than ten atoms. The optical permittivity is from r²SCAN in VASP.", "check_against_measurements": {"summary": "This method failed its check, against 20 barriers for holes by photoemission on MoS₂ and WS₂ of one or more layers. A change of insulator was 1.31 eV off (root mean square), where 0.5 was allowed and predicting no change gives 1.28. The values were 1.0 eV off, and the worst, one each of TiO₂ and ZnO, 2.5 eV. Three changes of channel on silica were 0.95 eV off, against 0.57. Six conduction edges by internal photoemission were from 0.4 eV too low to 1.4 eV too high. These figures are from before hydrogen was tethered to the anions in the melt. The channel's gap, which the barrier for electrons subtracts, is unchecked, as are the density, the permittivity and the bonds.", "properties": {}}, "caveats": ["By our own rule, a cell is partly crystallised if its cations' strongest Bragg peak is over half a perfect crystal's. Glassy ones have 0.15 to 0.4 of it, and some lie between.", "The hybrid's gaps of these glasses can miss those of real films by about 2 eV either way. Silica's is 9.9 eV against a measured 8.9 (Afanas'ev and Stesmans, 2000)."], "quench_ps": 13.8, "partly_crystallised": false, "density_g_cm3": 4.585, "optical_permittivity_zz": 3.843, "gap_ev": {"r2scan": 4.338, "hse06": 5.451, "dielectric_dependent_pbe0": 6.32, "dielectric_dependent_pbe0_with_vibrations": 5.887}, "cations": {"Al": {"anions_around": 4.438, "median_bond_angstrom": 1.79}, "Zr": {"anions_around": 6.667, "median_bond_angstrom": 2.149}}, "largest_force_left_ev_angstrom": 0.059, "structure_from_learned_potential": {"lattice_angstrom": [[11.11, 0.0, 0.0], [0.0, 11.11, 0.0], [0.0, 0.0, 11.11]], "sites_fractional": [["O", 0.1348, 0.3878, 0.5435], ["O", 0.4427, 0.7026, 0.291], ["O", 0.8374, 0.6494, 0.1588], ["Zr", 0.6619, 0.5795, 0.7997], ["O", 0.5068, 0.912, 0.9046], ["Zr", 0.2662, 0.2719, 0.4739], ["Zr", 0.9201, 0.7031, 0.7345], ["O", 0.2084, 0.9297, 0.013], ["Zr", 0.6212, 0.8832, 0.744], ["O", 0.3019, 0.8846, 0.2189], ["O", 0.3786, 0.0937, 0.1231], ["O", 0.1558, 0.1207, 0.174], ["O", 0.4726, 0.3026, 0.1154], ["O", 0.704, 0.8087, 0.3242], ["O", 0.9196, 0.2103, 0.2331], ["Zr", 0.4799, 0.3689, 0.2939], ["Al", 0.7593, 0.515, 0.196], ["Zr", 0.5504, 0.0953, 0.4563], ["O", 0.2047, 0.0107, 0.3794], ["Zr", 0.1592, 0.537, 0.1413], ["O", 0.5151, 0.5096, 0.6888], ["Al", 0.7514, 0.7466, 0.4624], ["Al", 0.0943, 0.0279, 0.0584], ["Zr", 0.5474, 0.8442, 0.2524], ["O", 0.0656, 0.5308, 0.3158], ["O", 0.561, 0.1858, 0.3035], ["O", 0.4638, 0.958, 0.3779], ["O", 0.249, 0.3586, 0.7565], ["Al", 0.9322, 0.6538, 0.0249], ["O", 0.6035, 0.0964, 0.7074], ["O", 0.0253, 0.942, 0.1796], ["O", 0.8155, 0.4091, 0.0934], ["Al", 0.2005, 0.8074, 0.1161], ["O", 0.1288, 0.3589, 0.1819], ["O", 0.7306, 0.0952, 0.5079], ["O", 0.3776, 0.6959, 0.524], ["Zr", 0.1369, 0.9678, 0.6707], ["O", 0.743, 0.7438, 0.7653], ["Al", 0.6328, 0.8972, 0.0157], ["O", 0.7642, 0.8641, 0.5696], ["O", 0.003, 0.3541, 0.7475], ["Al", 0.0406, 0.6474, 0.4247], ["O", 0.9448, 0.7749, 0.9162], ["O", 0.82, 0.4598, 0.3336], ["O", 0.3689, 0.4227, 0.4507], ["Zr", 0.7546, 0.4449, 0.5171], ["Zr", 0.3676, 0.0229, 0.9365], ["Al", 0.836, 0.2533, 0.1045], ["Al", 0.22, 0.2066, 0.7928], ["O", 0.862, 0.155, 0.7222], ["O", 0.5136, 0.1451, 0.9578], ["O", 0.0011, 0.8596, 0.6923], ["Zr", 0.9844, 0.364, 0.3233], ["O", 0.1478, 0.7453, 0.3656], ["Zr", 0.2736, 0.276, 0.1054], ["Zr", 0.3723, 0.4703, 0.8363], ["O", 0.5209, 0.5139, 0.9491], ["O", 0.9665, 0.0267, 0.9597], ["O", 0.2608, 0.8994, 0.7915], ["O", 0.9031, 0.3314, 0.4966], ["O", 0.6806, 0.3156, 0.6093], ["O", 0.3502, 0.1144, 0.776], ["O", 0.2419, 0.8711, 0.5669], ["O", 0.485, 0.9036, 0.6293], ["Zr", 0.5881, 0.3169, 0.9599], ["Al", 0.8463, 0.9846, 0.5072], ["O", 0.8082, 0.5898, 0.9247], ["O", 0.6585, 0.6278, 0.5039], ["O", 0.7923, 0.8756, 0.0934], ["O", 0.4364, 0.1973, 0.5528], ["O", 0.2755, 0.4328, 0.9933], ["Zr", 0.4866, 0.5518, 0.5201], ["O", 0.5921, 0.4267, 0.4232], ["Al", 0.9456, 0.1461, 0.8553], ["O", 0.5849, 0.9855, 0.1402], ["Zr", 0.1266, 0.4966, 0.6892], ["O", 0.897, 0.7124, 0.4038], ["O", 0.0591, 0.721, 0.1293], ["Zr", 0.3632, 0.7837, 0.6932], ["O", 0.7206, 0.3884, 0.8563], ["O", 0.2221, 0.1785, 0.9554], ["O", 0.5231, 0.7217, 0.7731], ["O", 0.5648, 0.7589, 0.0849], ["Zr", 0.0175, 0.2345, 0.6023], ["O", 0.2847, 0.6732, 0.0829], ["O", 0.6889, 0.2057, 0.0823], ["Al", 0.7269, 0.1759, 0.6507], ["O", 0.2777, 0.5999, 0.7447], ["Zr", 0.8929, 0.8149, 0.2337], ["O", 0.0812, 0.1246, 0.7776], ["O", 0.3256, 0.2269, 0.304], ["O", 0.8015, 0.5411, 0.6753], ["O", 0.0152, 0.5714, 0.8109], ["O", 0.0402, 0.6228, 0.582], ["Zr", 0.036, 0.0668, 0.3263], ["Al", 0.5419, 0.1408, 0.13], ["Zr", 0.4586, 0.606, 0.1224], ["Al", 0.2892, 0.0506, 0.248], ["O", 0.5974, 0.5045, 0.1965], ["Al", 0.4742, 0.1882, 0.7138], ["O", 0.0894, 0.229, 0.402], ["O", 0.1971, 0.1654, 0.6088], ["O", 0.3499, 0.4784, 0.2115], ["O", 0.9187, 0.2536, 0.9651], ["O", 0.8873, 0.9576, 0.3572], ["Zr", 0.9002, 0.431, 0.8961], ["Al", 0.8674, 0.9039, 0.9567], ["O", 0.4791, 0.3167, 0.809], ["O", 0.989, 0.0547, 0.5347], ["Zr", 0.2974, 0.8222, 0.4002], ["O", 0.7304, 0.9452, 0.8907], ["O", 0.0182, 0.5162, 0.0273]]}, "structure_after_r2scan": {"lattice_angstrom": [[10.972, -0.151, -0.131], [-0.151, 11.156, 0.371], [-0.131, 0.371, 11.179]], "sites_fractional": [["O", 0.1462, 0.3776, 0.5398], ["O", 0.492, 0.6503, 0.3063], ["O", 0.8504, 0.6517, 0.1469], ["Zr", 0.6449, 0.5905, 0.7965], ["O", 0.507, 0.9102, 0.9382], ["Zr", 0.2729, 0.27, 0.4725], ["Zr", 0.9042, 0.7502, 0.7434], ["O", 0.2202, 0.9306, 0.0212], ["Zr", 0.5945, 0.8957, 0.7783], ["O", 0.3097, 0.8211, 0.2345], ["O", 0.3872, 0.0817, 0.1374], ["O", 0.1718, 0.1242, 0.1842], ["O", 0.4825, 0.2915, 0.1243], ["O", 0.6297, 0.8607, 0.4068], ["O", 0.9297, 0.1931, 0.2175], ["Zr", 0.5063, 0.3497, 0.3043], ["Al", 0.7774, 0.5189, 0.2064], ["Zr", 0.5409, 0.0448, 0.4794], ["O", 0.1946, 0.9914, 0.3715], ["Zr", 0.1599, 0.5292, 0.1112], ["O", 0.4972, 0.5376, 0.6784], ["Al", 0.7382, 0.7565, 0.4671], ["Al", 0.116, 0.0422, 0.0605], ["Zr", 0.5099, 0.8352, 0.2708], ["O", 0.0693, 0.525, 0.2846], ["O", 0.5705, 0.1731, 0.317], ["O", 0.4209, 0.972, 0.3637], ["O", 0.2348, 0.3689, 0.7575], ["Al", 0.9356, 0.659, 0.0132], ["O", 0.5984, 0.0961, 0.7286], ["O", 0.0371, 0.9491, 0.1755], ["O", 0.8573, 0.3994, 0.1529], ["Al", 0.2214, 0.7898, 0.1023], ["O", 0.1308, 0.3553, 0.169], ["O", 0.7247, 0.0619, 0.5333], ["O", 0.3642, 0.7067, 0.4994], ["Zr", 0.1651, 0.9819, 0.6876], ["O", 0.7162, 0.7645, 0.7593], ["Al", 0.6424, 0.8964, 0.0452], ["O", 0.8333, 0.8304, 0.5708], ["O", 0.9849, 0.3708, 0.7209], ["Al", 0.9752, 0.6099, 0.3828], ["O", 0.9371, 0.7977, 0.9226], ["O", 0.8493, 0.4946, 0.3512], ["O", 0.3907, 0.415, 0.4466], ["Zr", 0.7712, 0.4466, 0.5322], ["Zr", 0.3755, 0.0269, 0.951], ["Al", 0.8469, 0.258, 0.0936], ["Al", 0.2244, 0.2231, 0.8191], ["O", 0.8683, 0.1496, 0.7212], ["O", 0.513, 0.1471, 0.9629], ["O", 0.0129, 0.8958, 0.7237], ["Zr", 0.9808, 0.3591, 0.3026], ["O", 0.0742, 0.7448, 0.3583], ["Zr", 0.2827, 0.2787, 0.1172], ["Zr", 0.3663, 0.4794, 0.8203], ["O", 0.516, 0.5158, 0.9428], ["O", 0.978, 0.0488, 0.9636], ["O", 0.2934, 0.8944, 0.7893], ["O", 0.8957, 0.3122, 0.4784], ["O", 0.6922, 0.3096, 0.6213], ["O", 0.3409, 0.1246, 0.7834], ["O", 0.2125, 0.8566, 0.5772], ["O", 0.4932, 0.9107, 0.6168], ["Zr", 0.5778, 0.3198, 0.964], ["Al", 0.8531, 0.9749, 0.5012], ["O", 0.8117, 0.6086, 0.9094], ["O", 0.6655, 0.6248, 0.5181], ["O", 0.8014, 0.8876, 0.1048], ["O", 0.4445, 0.181, 0.5533], ["O", 0.2776, 0.4244, 0.9851], ["Zr", 0.4916, 0.5656, 0.4859], ["O", 0.6164, 0.4323, 0.4226], ["Al", 0.9536, 0.1674, 0.8516], ["O", 0.5909, 0.9778, 0.1637], ["Zr", 0.1062, 0.5039, 0.6593], ["O", 0.8452, 0.7141, 0.3666], ["O", 0.0765, 0.7146, 0.1085], ["Zr", 0.3559, 0.7693, 0.6779], ["O", 0.7142, 0.4033, 0.8786], ["O", 0.2184, 0.1705, 0.9716], ["O", 0.4963, 0.7316, 0.7947], ["O", 0.5716, 0.7575, 0.113], ["Zr", 0.0206, 0.2295, 0.5866], ["O", 0.3026, 0.66, 0.0671], ["O", 0.6947, 0.2133, 0.083], ["Al", 0.7272, 0.1628, 0.6545], ["O", 0.2617, 0.6058, 0.7241], ["Zr", 0.9187, 0.8158, 0.2284], ["O", 0.0894, 0.1526, 0.7715], ["O", 0.3354, 0.2229, 0.311], ["O", 0.786, 0.5342, 0.6963], ["O", 0.0086, 0.6057, 0.7687], ["O", 0.9879, 0.5663, 0.5339], ["Zr", 0.0303, 0.0706, 0.3193], ["Al", 0.5548, 0.135, 0.1518], ["Zr", 0.4767, 0.5903, 0.1249], ["Al", 0.3069, 0.0631, 0.2742], ["O", 0.6212, 0.4826, 0.1836], ["Al", 0.4738, 0.1943, 0.713], ["O", 0.096, 0.2322, 0.3897], ["O", 0.1999, 0.1434, 0.5858], ["O", 0.3673, 0.4573, 0.2044], ["O", 0.9154, 0.2779, 0.9485], ["O", 0.883, 0.9517, 0.3487], ["Zr", 0.8934, 0.455, 0.8545], ["Al", 0.8729, 0.9267, 0.9673], ["O", 0.4722, 0.3237, 0.8016], ["O", 0.9856, 0.0619, 0.5177], ["Zr", 0.2315, 0.8148, 0.4038], ["O", 0.7275, 0.9491, 0.9043], ["O", 0.0184, 0.524, 0.9928]]}, "run_times": ["r²SCAN and HSE06 on the channel in our DFT code, 2 runs (3 to 12 atoms): 8 to 30 s each on 16 vCPUs (AMD EPYC, Intel Xeon).", "melt, quench and vibrations of the glass with PET-MAD, 6 runs (112 atoms): 2,454 to 3,212 s each on 4 vCPUs (AMD EPYC).", "r²SCAN relaxation of the glass in our DFT code, 6 runs (112 atoms): 98 to 473 s each on 16 vCPUs (AMD EPYC, Intel Xeon).", "levels of the glass in our DFT code, once with HSE06 and twice with dielectric-dependent PBE0, 6 runs (112 atoms): 279 to 484 s each on 16 vCPUs (AMD EPYC, Intel Xeon).", "melt and quench of the film with PET-MAD, 16 runs (124 atoms): 737 to 2,290 s each on 4 vCPUs (AMD EPYC, Intel Xeon).", "relaxation of the sheet on the film with PET-MAD and D3, 16 runs (160 atoms): 459 to 663 s each on 4 vCPUs (AMD EPYC).", "r²SCAN+rVV10 relaxation of the stack in our DFT code, 16 runs (160 atoms): 52 to 189 s each on 16 vCPUs (AMD EPYC, Intel Xeon)."]}